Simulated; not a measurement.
{"formula": "V4Mn2Ge3C3", "space_group": "C2/c", "property": "magnetic ground state among collinear orders", "method": {"name": "r²SCAN", "program": "dft", "known_error": "On metals of V to Ni other than oxides and halides in our tests, it told rightly whether a magnet has a net moment or is an antiferromagnet in 82 of 96, made strong magnets' net moments 14% too large on average, and gave moments to 13 of 22 that have no magnetic order. Its competing phases and elements may have used any of our builds. Put on one zero, their energies agreed within 0.13 meV per atom in nine of ten, but about one magnetic run in fifty ended in another state."}, "notes": ["The moments are spins alone, and a site's is that within a sphere whose radius is about 0.4 of its atom's shortest bond.", "A label such as Ge1 counts that element's sites, in the structure's order.", "Plain r²SCAN's moments in the antiferromagnetic metals that we tested were about right where the measured ones are large, but 1 to 2 μB too high where those are about 2 μB or less. Plain r²SCAN also gives moments, small or large, to many metals that have no magnetic order."], "caution": "Some of these results are doubtful; see the notes after them.", "values": {"magnetic_order": "antiferromagnetic", "kind_of_order_is_decided_in_this_method": true, "net_moment_μB_per_formula_unit": 0.0, "site_moments_μB": {"Mn": [2.75, -2.75], "Ge1": [0.04, -0.04], "Ge2": [0.05, -0.05], "C1": [0.05, -0.05]}, "list_of_orders": [{"order": "the ground state's order (spins opposed in all of the Mn–Mn pairs at 2.81 Å, none at 3.86 Å and none at 4.13 Å)", "energy_meV_per_magnetic_atom": -7.6}, {"order": "spins opposed in none of the Mn–Mn pairs at 2.81 Å, none at 3.86 Å and half at 4.13 Å", "energy_meV_per_magnetic_atom": 0.0}, {"order": "parallel spins", "energy_meV_per_magnetic_atom": 0}, {"order": "spins opposed in none of the Mn–Mn pairs at 2.81 Å, none at 3.86 Å and all at 4.13 Å", "energy_meV_per_magnetic_atom": 22}]}, "structure": {"cell": {"a": 8.949, "b": 5.179, "c": 12.593, "beta": 103.76}, "sites": [["V", "8f", 0.1117, 0.0905, 0.086], ["V", "8f", 0.2255, 0.0805, 0.4136], ["Mn", "8f", 0.0506, 0.4179, 0.9081], ["Ge", "4e", 0, 0.9239, 0.25], ["Ge", "8f", 0.1697, 0.4147, 0.2508], ["C", "4c", 0.25, 0.25, 0], ["C", "8f", 0.0851, 0.2451, 0.4998]], "relaxed_in": "r²SCAN", "starting_structure": "a calculated one from the Open Quantum Materials Database"}, "ground_state": {"method": "r²SCAN", "program": "dft", "energy_above_hull_meV_per_atom": 85}, "notes_on_the_results": {"notes": ["By their coarse meshes of k-points, the list's energies can be several meV off.", "Spins are opposed in all of the Mn–Mn pairs at 2.81 Å and in none at 3.87 Å. The spins form (1 0 −1) layers 1.7 to 2.3 Å apart, two up and two down.", "This is the lowest state found from 18 collinear starts. The list's distances and energies, per Mn, are from rougher runs with fewer k-points, on the structure relaxed from parallel spins. With the two compared states relaxed and with the full k-points, this state lies 15.1 meV per Mn below parallel spins. The list leaves out further states, from +35 up."]}}